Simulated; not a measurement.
{"formula": "Bi2GeSe4", "space_group": "R3m", "property": "dielectric response", "method": {"name": "r²SCAN perturbation theory for the field, and r²SCAN+rVV10 finite displacements for the vibrations, at 0 K", "program": "dft", "known_error": "In our tests of r²SCAN on salts of Pb or Bi, without spin–orbit coupling, the static permittivity was typically 17% from the measured one and up to 68% (12 crystals), and the electronic permittivity was typically 26% too low where it was over 10 (6 crystals)."}, "notes": ["r²SCAN can greatly overstate the polar distortion of a salt of Pb or Bi, and the frequencies and the static permittivity may then be well off.", "The indices and the reflectance, at normal incidence, hold well below the gap and above the vibrations, and the polarisability is by Clausius and Mossotti's relation. A single permittivity is a mean over directions, and the single index and the reflectance follow from the mean electronic permittivity. The principal indices are listed lowest first, and the birefringence is their spread.", "Tensors have x along a and y in the plane of a and b, and a Born tensor is that of the atom at its site's listed position, with a row for each direction of the field. An element's sites are numbered in the structure's order.", "The listed frequencies are harmonic, at Γ and transverse, with each degenerate set given once. Stability away from Γ wasn't calculated.", "The static permittivity is for a cell that keeps its shape, so it leaves out any part from a piezoelectric strain.", "The remaining notes are on the crystal's structure and ground state.", "Without spin–orbit coupling, the gap in r²SCAN+rVV10 of a compound of Pb, Bi or Po can be far wider than the real one, as it is in PbTe and Bi₂Te₃.", "With spin–orbit coupling a gap in r²SCAN+rVV10 is usually too narrow, so it needn't be nearer the real one than the gap without."], "caution": "Some of these results are doubtful; see the notes after them.", "structure": {"cell": {"a": 4.068, "c": 39.996}, "sites": [["Bi", "3a", 0, 0, 0], ["Bi", "3a", 0, 0, 0.4317], ["Ge", "3a", 0, 0, 0.5709], ["Se", "3a", 0, 0, 0.1378], ["Se", "3a", 0, 0, 0.2927], ["Se", "3a", 0, 0, 0.7147], ["Se", "3a", 0, 0, 0.8736]], "relaxed_in": "r²SCAN+rVV10", "starting_structure": "a calculated one, made by putting other elements into a structure from the Materials Project or the Crystallography Open Database and relaxing it with the learned potential PET-OMat"}, "values": {"static_permittivity": 51.0, "electronic_permittivity": 21.1, "ionic_permittivity": 30.0, "refractive_index": 4.59, "principal_refractive_indices": [4.107, 4.815, 4.815], "birefringence": 0.708, "reflectance_below_the_gap": 0.413, "electronic_polarisability_Å3_per_formula_unit": 39.7, "static_permittivity_tensor": [[65.8, 0, 0], [0, 65.8, 0], [0, 0, 21.4]], "electronic_permittivity_tensor": [[23.2, 0, 0], [0, 23.2, 0], [0, 0, 16.9]], "born_charges_e": [{"site": "Bi1", "mean": 5.56, "tensor": [[6.67, 0, 0], [0, 6.67, 0], [0, 0, 3.35]]}, {"site": "Bi2", "mean": 4.99, "tensor": [[6.06, 0, 0], [0, 6.06, 0], [0, 0, 2.85]]}, {"site": "Ge", "mean": 2.49, "tensor": [[3.29, 0, 0], [0, 3.29, 0], [0, 0, 0.88]]}, {"site": "Se1", "mean": -2.38, "tensor": [[-3.56, 0, 0], [0, -3.56, 0], [0, 0, -0.03]]}, {"site": "Se2", "mean": -2.9, "tensor": [[-3.59, 0, 0], [0, -3.59, 0], [0, 0, -1.53]]}, {"site": "Se3", "mean": -4.63, "tensor": [[-4.95, 0, 0], [0, -4.95, 0], [0, 0, -3.98]]}, {"site": "Se4", "mean": -3.13, "tensor": [[-3.92, 0, 0], [0, -3.92, 0], [0, 0, -1.55]]}], "infrared_active_frequencies_cm-1": [35, 41, 53, 71, 93, 129, 138, 150, 153, 174, 189, 202], "permittivity_that_each_adds": [3.7, 1.11, 0.24, 0.1, 21.4, 0.55, 0.75, 0.9, 0.81, 0.35, 0.01, 0.01], "other_optical_frequencies_cm-1": [], "highest_polar_longitudinal_frequency_cm-1": 202}, "ground_state": {"method": "r²SCAN+rVV10", "program": "dft", "energy_above_hull_meV_per_atom": 47, "magnetic_order": "none"}, "notes_on_the_results": {"notes": ["The least direct gap is only 0.39 eV in r²SCAN+rVV10, whose gaps are usually too narrow, and spin–orbit coupling is left out, so the electronic permittivity and the figures that follow from it may be far off.", "Of the 30.0 that the ions add to the mean permittivity, 21.4 comes from the vibration at 93 cm⁻¹ (kinetic energy 71% Se and 24% Bi) and 3.70 from that at 35 cm⁻¹ (35% Se, 35% Ge and 30% Bi). The polar vibrations' mean frequency, weighted by what each adds and taken over inverse squares, is 69 cm⁻¹.", "The lowest optical vibration's kinetic energy is 35% Se, 35% Ge and 30% Bi, and the highest one's 52% Ge and 46% Se.", "Spin–orbit coupling closes the gap in r²SCAN+rVV10, so these values, which leave it out, may be far off.", "The remaining notes are on the crystal's structure and ground state.", "Another structure of this formula, one built by analogy with a form of PbBi₂Se₄, in space group R-3m, lies 20 meV per atom below the crystal."]}, "run_times": {"this_property": ["r²SCAN+rVV10 finite-difference Γ-point phonons with their ground state (7 atoms, 256 k-points): 77 s on 16 vCPUs (AMD EPYC).", "r²SCAN DFPT permittivity and Born charges with their ground state (7 atoms, 256 k-points, 2,312-point k-mesh for the density and further k-points of its own for the field's response): 3.1 min on 16 vCPUs (AMD EPYC).", "Together these used 70 vCPU-minutes."]}}